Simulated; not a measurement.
{"formula": "C7H4AgNO5", "space_group": "P2_1/c", "property": "orbital make-up of the electronic states", "method": {"name": "r²SCAN+rVV10, with Löwdin's projections of the states", "program": "our DFT code", "known_error": "In our tests on 61 crystals, our DFT code and VASP agreed within 0.05 eV on a centre and 1 point on a share nine times in ten, but another choice of orbitals often changes a share by 10 to 60% of itself, and typically moves a centre by 0.1 eV, or by 0.3 for an early metal's d and 0.7 for a metal's p."}, "notes": ["Our DFT code projects the states on free atoms' orbitals, made orthogonal by Löwdin's method, and our own script averages over energy, so counts and shares are approximate.", "A shell's centre is the mean energy of the middle 80% of its filled states, over all its element's atoms, and its marks are the means around their 10% and 90% points. Its count includes its share of the bonds, so a formally empty shell has one too.", "Energies are from the valence-band top, and states are counted down to −12 eV. A shell may have gaps between its marks, so its centre is a mean and needn't be a level. Weight in a distant band can pull a mark far out, and the centre too.", "The shares of the highest filled and the lowest empty state are means over any states that are degenerate with them. Those within 0.3 eV can differ, since a flatter band nearby can outweigh that state.", "The rest of the states lies in shells that aren't named, such as most elements' outer s, or in no orbital, as between the atoms. Most metals' empty p shells aren't projected on, so their neighbours' counts and shares take in part of that weight.", "The remaining notes are on the crystal's structure and ground state.", "r²SCAN+rVV10 puts Cu's and Ag's filled d levels too high, so such a compound's gap is typically 0.6 to 1.1 eV too narrow, and can close."], "caution": "Some of these results are doubtful; see the notes after them.", "structure": {"cell": {"a": 3.467, "b": 31.177, "c": 7.342, "beta": 114.22}, "sites": [["Ag", "4e", 0.1764, 0.0267, 0.3895], ["C", "4e", 0.0646, 0.6469, 0.6554], ["C", "4e", 0.054, 0.1041, 0.8944], ["C", "4e", 0.1611, 0.569, 0.7475], ["C", "4e", 0.132, 0.1797, 0.977], ["C", "4e", 0.4205, 0.6271, 0.2824], ["C", "4e", 0.3815, 0.0947, 0.082], ["C", "4e", 0.4486, 0.1688, 0.161], ["O", "4e", -0.018, 0.1936, 0.4523], ["O", "4e", -0.0107, 0.031, 0.8043], ["O", "4e", 0.4903, 0.739, 0.2325], ["O", "4e", 0.4728, 0.5777, 0.9064], ["O", "4e", 0.4899, 0.5537, 0.3653], ["N", "4e", 0.3373, 0.7031, 0.1955], ["H", "4e", 0.0432, 0.2129, 0.9396], ["H", "4e", 0.1707, 0.6201, 0.1378], ["H", "4e", 0.3152, 0.654, 0.7997], ["H", "4e", 0.3313, 0.036, 0.0128]], "relaxed_in": "r²SCAN+rVV10", "starting_structure": "a measured one from the Crystallography Open Database"}, "values": {"filled_shells": {"Ag 4d": {"electrons_per_atom": 9.8, "centre_eV": -2.28, "lower_mark_eV": -3.7, "upper_mark_eV": -0.8}, "C 2p": {"electrons_per_atom": 2.5, "centre_eV": -5.06, "lower_mark_eV": -9.5, "upper_mark_eV": -1.0}, "O 2p": {"electrons_per_atom": 4.6, "centre_eV": -4.13, "lower_mark_eV": -8.5, "upper_mark_eV": -1.1}, "N 2p": {"electrons_per_atom": 1.8, "centre_eV": -7.75, "lower_mark_eV": -8.5, "upper_mark_eV": -6.3}, "H 1s": {"electrons_per_atom": 0.6, "centre_eV": -6.23, "lower_mark_eV": -10.3, "upper_mark_eV": -3.5}}, "shares_within_0.3_eV_of_the_valence_band_top_percent": {"C 2p": 43, "O 2p": 27, "Ag 4d": 27, "the rest": 2}, "shares_within_0.3_eV_of_the_conduction_band_bottom_percent": {"C 2p": 39, "O 2p": 39, "N 2p": 17, "the rest": 4}, "shares_of_the_highest_filled_state_percent": {"C 2p": 70, "O 2p": 23, "Ag 4d": 6, "the rest": 1}, "shares_of_the_lowest_empty_state_percent": {"C 2p": 42, "O 2p": 37, "N 2p": 16, "the rest": 6}}, "ground_state": {"method": "r²SCAN+rVV10", "program": "our DFT code", "energy_above_hull_meV_per_atom": 382, "magnetic_order": "none"}, "notes_on_the_results": {"notes": ["What a shell has below the lowest energy that is counted, as in the 2s bands of N, O and F, is left out, so its count can be short. That limit may run through a band here, so the marks and centres of H 1s may depend on it.", "The remaining notes are on the crystal's structure and ground state.", "The crystal's relaxation moved far from the starting structure.", "Its volume ends 6% smaller than in the measured structure from which it began. The calculation leaves out thermal and zero-point expansion."]}, "run_times": {"this_property": ["Our DFT code, r²SCAN+rVV10 single point with density of states (72 atoms, 84 k-points, 432-point k-mesh for the density of states): 5.1 min on 16 vCPUs (AMD EPYC)."]}}